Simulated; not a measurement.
{"material": "amorphous SiO₂/largely crystalline HfO₂ with an oxide layer of 75% V and 25% Ta", "family": "dipole layers between amorphous silica and largely crystalline hafnia", "design": {"dopant": "Ta", "codopant": "V", "share": 75}, "added_cations_1e14_per_cm2": {"Ta": 1.81, "V": 5.44}, "method": "Learned potentials made this structure. NEP89 quenched the two films, and PET-MAD relaxed them, and then, with every mass set to 25 u, melted the middle of the stack at 5000 K, held it at 3200 K for 4.5 ps, cooled it to 1400 K in 9 ps and then to 100 K, and relaxed it. r²SCAN at 500 eV (PAW, Γ point, dipole correction) then relaxed it for up to 12 steps, towards 0.12 eV/Å. Atoms tagged 0 stayed where the potentials put them, and those tagged 2 moved as one body. The undoped stacks' and crystalline oxides' values were calculated beforehand in the DFT code, with the same PAW files. A threshold shift is the vacuum step of a blank, which is the same stack with a layer of HfO₂, less this stack's.", "check_against_measurements": "This method missed its check: for six elements, differences between mean shifts were 0.32 V off, where 0.25 was allowed and predicting no change gives 0.44. That supports a large change's direction, and not its size. The other quantities are unchecked. No measured shift was compared for V.", "limits": "There is no silicon channel, gate metal or fixed charge, and the layer was put at the interface by hand. The potentials have no explicit long-range electrostatics. PET-MAD's energies favour large dipoles more than r²SCAN's do, so it probably exaggerates differences between layers. The slab's free faces can set its gap. The melt's height is fixed by an assumed volume for each oxide, which the added thickness mostly repeats.", "note": "This is one small glass. Its step scatters from glass to glass by 0.6 to 1.2 V, depending on the layer, so only the mean of many is a prediction. A state's shares are as the DFT code divides it among the atoms, and another division would give other shares.", "zero_of_the_shifts": "The blank only adds HfO₂ to HfO₂, which should shift nothing, yet its vacuum step lies 0.26 ± 0.05 V from that of the stack with no layer, for an unknown cause. So the zero of these shifts is unsure by about that much, and those from the blank were mostly more negative than the measured ones.", "threshold_shift_of_all_cells_V": {"mean": -0.383, "standard_error": 0.068, "cells": 124, "mean_from_the_stack_with_no_layer": -0.123}, "r2SCAN": {"vacuum_step_hafnia_less_silica_eV": 0.008, "slab_gap_eV": 1.423, "highest_filled_state_shares": {"O": 0.95, "Si": 0.0, "Hf": 0.05, "V": 0.0, "Ta": 0.0}, "lowest_empty_state_shares": {"O": 0.28, "Si": 0.02, "Hf": 0.01, "V": 0.7, "Ta": 0.0}, "threshold_shift_V": -1.436, "largest_force_left_eV_per_angstrom": 0.093, "dopants": {"Ta": {"effective_coordination_number": 4.53, "oxygen_bond_angstrom": 1.928, "share_of_its_oxygens_on_Si": 0.1, "share_of_its_oxygens_on_Hf": 0.9}, "V": {"effective_coordination_number": 3.75, "oxygen_bond_angstrom": 1.708, "share_of_its_oxygens_on_Si": 0.39, "share_of_its_oxygens_on_Hf": 0.43}}, "Si_O_Si_bridges": 41, "oxygens_on_one_Si": 14, "O_O_bonds": 0}, "structure_from_the_learned_potentials": {"cell_angstrom": [10.5, 10.5, 30.0], "elements": "O Si Si Si O O O Si O O O Si Si O Si O Si Si Si O Si O O Si O O O Si Si O O O O O Si O O Si O O Si O O O O Si O O Si O O O O Si O Si O O O Si Si O O Si O O O O O O O O O O O O O O O Hf O O O Hf O O O Hf O O Hf O Hf O O O O Hf O O O Hf O O Hf O O Hf Hf Hf O O O Hf O Hf O O O O O Hf Hf Hf Hf O O O Hf Hf O O Hf O O O Hf Hf Hf O Hf O O O O O O O O V O V O O Ta O O O O O Ta O O O O V O V O O V V", "tags": "0011110000011011100100011010011000111010011111001101010011111000110111101221211111121212122121112112222112212112212122121212211112221222112122211111111111111111111111111111", "positions_angstrom": [[3.377, 3.662, 5.972], [4.443, 4.417, 6.956], [7.205, 6.632, 9.124], [3.92, 0.786, 12.462], [4.849, 8.184, 16.986], [4.168, 9.055, 19.93], [4.053, 10.207, 8.421], [3.452, 9.07, 7.418], [10.32, 10.194, 5.786], [0.429, 7.787, 7.069], [9.6, 4.135, 7.284], [3.681, 8.569, 11.998], [4.901, 10.063, 9.85], [0.727, 4.237, 5.329], [1.298, 8.51, 17.06], [4.535, 0.748, 10.929], [0.911, 7.727, 11.304], [1.226, 7.245, 8.418], [0.24, 4.218, 8.402], [7.731, 5.028, 14.728], [5.361, 7.169, 6.901], [0.87, 9.965, 8.241], [9.397, 2.346, 5.295], [9.336, 9.401, 12.758], [0.819, 1.23, 10.052], [4.699, 8.564, 6.514], [10.296, 0.075, 13.36], [9.644, 3.925, 5.697], [10.428, 0.563, 8.916], [1.393, 6.212, 11.706], [9.085, 10.374, 9.455], [4.219, 6.012, 6.834], [7.773, 5.666, 7.928], [6.551, 6.678, 5.909], [1.558, 2.052, 11.222], [2.721, 2.991, 10.542], [10.148, 4.034, 9.913], [0.819, 9.331, 6.741], [0.286, 9.128, 15.922], [2.749, 7.837, 8.256], [1.814, 3.294, 6.175], [8.133, 9.722, 11.715], [2.35, 1.148, 12.292], [4.088, 9.753, 12.996], [2.375, 9.67, 17.678], [4.439, 1.73, 15.252], [6.019, 4.172, 6.564], [0.948, 5.666, 8.514], [7.925, 9.479, 10.104], [8.064, 7.899, 9.696], [9.992, 1.498, 7.663], [6.464, 9.69, 15.428], [1.41, 1.772, 5.765], [4.039, 3.793, 10.057], [2.364, 9.515, 6.29], [7.235, 5.285, 6.419], [2.244, 7.411, 16.376], [3.813, 5.277, 10.729], [0.539, 7.807, 9.762], [9.69, 3.851, 11.512], [6.698, 4.264, 11.212], [4.112, 3.984, 8.481], [5.928, 7.349, 8.429], [10.37, 1.303, 6.081], [6.899, 5.639, 10.366], [0.349, 2.799, 11.992], [1.483, 3.366, 7.773], [6.499, 10.067, 9.605], [4.549, 8.66, 10.637], [8.093, 3.438, 11.324], [5.517, 3.34, 10.565], [8.346, 4.826, 5.302], [0.283, 3.438, 15.48], [3.333, 5.269, 22.887], [10.332, 0.018, 22.884], [6.419, 4.712, 20.168], [6.832, 7.797, 22.697], [3.007, 4.63, 13.401], [8.19, 3.383, 17.264], [8.311, 10.427, 19.686], [1.778, 8.801, 20.705], [10.482, 5.983, 19.123], [2.29, 4.738, 17.173], [10.333, 3.795, 24.273], [1.113, 1.067, 15.828], [8.581, 2.502, 24.644], [3.619, 3.944, 19.508], [1.582, 1.132, 23.167], [10.128, 1.018, 19.031], [5.082, 7.754, 24.652], [3.333, 3.794, 24.27], [7.033, 8.757, 19.764], [5.084, 1.131, 23.167], [9.649, 4.856, 12.784], [0.464, 3.551, 18.507], [8.018, 10.07, 17.699], [3.331, 2.543, 22.684], [7.456, 1.613, 17.0], [4.978, 1.857, 20.898], [1.586, 4.942, 24.704], [3.332, 0.016, 22.881], [8.582, 6.387, 23.184], [1.582, 2.501, 24.638], [8.702, 6.622, 21.088], [8.897, 4.994, 18.232], [8.583, 10.198, 24.701], [10.333, 5.271, 22.891], [6.772, 8.49, 17.76], [10.332, 9.051, 24.28], [2.804, 5.702, 15.58], [8.975, 0.932, 15.687], [5.083, 2.5, 24.639], [10.325, 2.547, 22.686], [0.014, 7.528, 20.493], [5.083, 4.941, 24.702], [1.222, 10.286, 19.462], [10.324, 7.798, 22.698], [8.58, 7.755, 24.659], [1.558, 3.648, 20.82], [6.831, 2.545, 22.684], [8.533, 1.419, 21.099], [8.582, 1.135, 23.17], [6.823, 6.673, 20.445], [5.085, 6.383, 23.18], [6.834, 3.794, 24.272], [7.092, 1.615, 19.004], [1.596, 6.34, 21.091], [3.959, 0.18, 15.667], [6.899, 2.886, 20.559], [3.333, 9.05, 24.276], [6.835, 5.27, 22.889], [1.584, 10.197, 24.698], [10.332, 2.592, 20.383], [5.082, 10.197, 24.699], [1.58, 7.755, 24.651], [8.584, 4.943, 24.705], [1.854, 5.129, 19.376], [1.62, 2.76, 16.989], [6.833, 9.049, 24.278], [3.305, 2.725, 15.817], [1.583, 6.384, 23.181], [6.834, 0.017, 22.884], [3.33, 7.795, 22.696], [7.47, 6.564, 18.491], [3.073, 6.823, 19.134], [6.342, 7.254, 13.719], [6.05, 4.701, 12.658], [0.453, 8.436, 18.427], [2.461, 1.609, 18.751], [6.263, 5.55, 14.172], [4.881, 5.476, 15.206], [3.399, 7.784, 20.534], [10.15, 8.158, 12.156], [9.584, 5.681, 16.466], [3.182, 2.445, 20.433], [3.79, 7.14, 12.793], [5.884, 2.026, 15.894], [4.913, 6.775, 21.101], [7.595, 7.499, 16.163], [8.793, 3.783, 20.04], [9.992, 4.932, 14.802], [9.841, 9.436, 20.407], [4.563, 1.728, 13.6], [8.716, 8.826, 14.126], [1.573, 1.134, 21.025], [7.197, 8.378, 14.816], [2.126, 8.737, 11.607], [4.146, 9.729, 17.113], [1.069, 5.879, 14.57], [5.324, 10.459, 17.95], [10.373, 0.179, 15.182], [2.993, 5.703, 12.19]]}, "structure_after_r2SCAN": {"cell_angstrom": [10.5, 10.5, 30.0], "elements": "O Si Si Si O O O Si O O O Si Si O Si O Si Si Si O Si O O Si O O O Si Si O O O O O Si O O Si O O Si O O O O Si O O Si O O O O Si O Si O O O Si Si O O Si O O O O O O O O O O O O O O O Hf O O O Hf O O O Hf O O Hf O Hf O O O O Hf O O O Hf O O Hf O O Hf Hf Hf O O O Hf O Hf O O O O O Hf Hf Hf Hf O O O Hf Hf O O Hf O O O Hf Hf Hf O Hf O O O O O O O O V O V O O Ta O O O O O Ta O O O O V O V O O V V", "tags": "0011110000011011100100011010011000111010011111001101010011111000110111101221211111121212122121112112222112212112212122121212211112221222112122211111111111111111111111111111", "positions_angstrom": [[3.377, 3.662, 5.972], [4.443, 4.417, 6.956], [7.2, 6.621, 9.123], [3.897, 0.809, 12.42], [4.696, 8.252, 16.778], [3.976, 9.097, 19.766], [4.053, 10.207, 8.421], [3.452, 9.07, 7.418], [10.32, 10.194, 5.786], [0.429, 7.787, 7.069], [9.6, 4.135, 7.284], [3.635, 8.589, 11.997], [4.889, 10.058, 9.845], [0.727, 4.237, 5.329], [1.2, 8.492, 16.891], [4.526, 0.758, 10.895], [0.885, 7.72, 11.298], [1.226, 7.245, 8.418], [0.24, 4.218, 8.402], [7.675, 5.052, 14.645], [5.361, 7.169, 6.901], [0.87, 9.965, 8.241], [9.397, 2.346, 5.295], [9.312, 9.412, 12.689], [0.797, 1.256, 10.045], [4.699, 8.564, 6.514], [10.294, 0.106, 13.191], [9.644, 3.925, 5.697], [10.428, 0.563, 8.916], [1.386, 6.208, 11.663], [9.082, 10.358, 9.425], [4.219, 6.012, 6.834], [7.773, 5.666, 7.928], [6.551, 6.678, 5.909], [1.53, 2.084, 11.216], [2.691, 3.03, 10.536], [10.12, 4.034, 9.89], [0.819, 9.331, 6.741], [0.24, 9.146, 15.725], [2.749, 7.837, 8.256], [1.814, 3.294, 6.175], [8.092, 9.712, 11.666], [2.325, 1.153, 12.25], [4.054, 9.783, 12.975], [2.234, 9.682, 17.514], [4.34, 1.857, 15.146], [6.019, 4.172, 6.564], [0.948, 5.666, 8.514], [7.911, 9.468, 10.062], [8.068, 7.888, 9.672], [9.992, 1.498, 7.663], [6.3, 9.721, 15.187], [1.41, 1.772, 5.765], [4.025, 3.809, 10.054], [2.364, 9.515, 6.29], [7.235, 5.285, 6.419], [2.163, 7.409, 16.208], [3.819, 5.32, 10.668], [0.529, 7.815, 9.749], [9.648, 3.859, 11.48], [6.682, 4.235, 11.187], [4.112, 3.984, 8.481], [5.928, 7.349, 8.429], [10.37, 1.303, 6.081], [6.903, 5.617, 10.352], [0.325, 2.835, 11.981], [1.483, 3.366, 7.773], [6.482, 10.046, 9.57], [4.511, 8.668, 10.636], [8.066, 3.394, 11.289], [5.496, 3.323, 10.536], [8.346, 4.826, 5.302], [0.131, 3.414, 15.385], [3.144, 5.267, 22.683], [10.142, 0.016, 22.68], [6.28, 4.732, 19.917], [6.642, 7.795, 22.493], [3.031, 4.592, 13.297], [8.123, 3.426, 17.06], [8.136, 10.446, 19.486], [1.581, 8.803, 20.523], [10.311, 5.985, 18.96], [2.168, 4.755, 17.087], [10.143, 3.793, 24.069], [1.067, 1.089, 15.675], [8.392, 2.5, 24.44], [3.462, 3.962, 19.363], [1.393, 1.13, 22.963], [9.959, 1.028, 18.82], [4.892, 7.752, 24.449], [3.144, 3.792, 24.066], [6.848, 8.789, 19.561], [4.895, 1.129, 22.963], [9.574, 4.916, 12.693], [0.326, 3.556, 18.344], [7.858, 10.085, 17.496], [3.142, 2.541, 22.48], [7.389, 1.667, 16.816], [4.814, 1.869, 20.69], [1.397, 4.94, 24.5], [3.143, 0.014, 22.677], [8.393, 6.385, 22.98], [1.392, 2.499, 24.434], [8.506, 6.625, 20.876], [8.72, 5.04, 18.09], [8.393, 10.196, 24.497], [10.144, 5.269, 22.688], [6.608, 8.526, 17.568], [10.142, 9.049, 24.076], [2.78, 5.674, 15.514], [8.926, 0.95, 15.529], [4.893, 2.498, 24.435], [10.136, 2.545, 22.482], [-0.178, 7.533, 20.321], [4.894, 4.939, 24.499], [1.046, 10.274, 19.273], [10.134, 7.796, 22.494], [8.39, 7.753, 24.455], [1.384, 3.65, 20.651], [6.642, 2.543, 22.48], [8.354, 1.429, 20.893], [8.392, 1.133, 22.966], [6.631, 6.709, 20.247], [4.895, 6.381, 22.977], [6.644, 3.792, 24.068], [6.962, 1.662, 18.787], [1.418, 6.356, 20.9], [3.825, 0.326, 15.564], [6.729, 2.91, 20.364], [3.143, 9.048, 24.072], [6.645, 5.268, 22.685], [1.394, 10.195, 24.494], [10.164, 2.593, 20.198], [4.892, 10.195, 24.495], [1.39, 7.753, 24.447], [8.395, 4.941, 24.501], [1.69, 5.142, 19.224], [1.517, 2.766, 16.892], [6.643, 9.047, 24.075], [3.206, 2.892, 15.646], [1.393, 6.382, 22.977], [6.644, 0.015, 22.68], [3.141, 7.793, 22.492], [7.295, 6.61, 18.284], [2.881, 6.86, 18.949], [6.355, 7.277, 13.478], [6.012, 4.682, 12.609], [0.309, 8.416, 18.221], [2.324, 1.62, 18.544], [6.234, 5.608, 14.076], [4.873, 5.535, 15.125], [3.218, 7.809, 20.36], [10.099, 8.127, 12.131], [9.515, 5.755, 16.34], [3.011, 2.455, 20.265], [3.739, 7.155, 12.784], [5.786, 2.123, 15.788], [4.721, 6.776, 20.889], [7.424, 7.523, 15.958], [8.634, 3.792, 19.847], [9.938, 4.948, 14.728], [9.663, 9.438, 20.176], [4.532, 1.808, 13.501], [8.682, 8.95, 14.09], [1.397, 1.137, 20.807], [7.106, 8.437, 14.616], [2.078, 8.755, 11.61], [4.0, 9.798, 16.963], [1.078, 5.793, 14.461], [5.18, 10.493, 17.819], [10.33, 0.206, 15.022], [2.993, 5.708, 12.14]]}, "run_times": ["melt and quench of 2 cells with the learned potential PET-MAD, 64 runs (172 atoms): 4,335 to 5,712 s each on 4 vCPUs (AMD EPYC).", "r²SCAN relaxation, 128 runs (172 atoms): 114 to 1,247 s each on 16 vCPUs (AMD EPYC, Intel Xeon).", "HSE06 single point, 4 runs (172 atoms): 740 to 2,369 s each on 16 vCPUs (AMD EPYC, Intel Xeon)."]}